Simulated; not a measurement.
{"material": "amorphous P₀.₉Nb₀.₁O₂.₅ on monolayer MoSe₂", "family": "amorphous insulators on monolayer channels", "design": {"channel": "MoSe2", "host": "P", "guest": "Nb", "share": 0.1, "nitrogen": 0}, "what": "one periodic stack of amorphous P₀.₉Nb₀.₁O₂.₅ and monolayer MoSe₂, with two interfaces", "formula": "Mo12Nb4H8O99P34Se24", "method": "A stack is periodic, with one perfect trigonal prismatic sheet of 12 formula units between the two faces of a film of the insulator. The film was melted and quenched alone by the learned potential PET-MAD, with every mass set to 25 u, and four hydrogens on each face, which extra anions balance (two H₂O in an oxide). Restraints kept it within 21 Å, the anions apart, and each hydrogen on an anion near its face. That potential, with D3's dispersion, laid the sheet on the film and set the stack's height. Then r²SCAN+rVV10 relaxed its atoms for up to about eight steps at Γ, and r²SCAN at one other k-point lined up the sheet and the film's middle by the potentials at their atoms. The insulator's edges are medians over 6 cells of the glass alone, which PET-MAD quenched and r²SCAN relaxed. They are from PBE0 with 1/ε∞ of exact exchange, in one snapshot of PET-MAD's zero-point and 300 K vibrations. The sheet is cut from the 2H crystal, as r²SCAN+rVV10 relaxes that. Its edges are the free sheet's in HSE06, each moved as spin–orbit coupling moves r²SCAN's. The code is our DFT code, but for the crystal, the spin–orbit shifts and the glass's ε∞, which are VASP's.", "check_against_measurements": {"summary": "This method failed its check, against 20 barriers for holes by photoemission on MoS₂ and WS₂ of one or more layers. A change of insulator was 1.31 eV off (root mean square), where 0.5 was allowed and predicting no change gives 1.28. The values were 1.0 eV off, and the worst, one each of TiO₂ and ZnO, 2.5 eV. Three changes of channel on silica were 0.95 eV off, against 0.57. Six conduction edges by internal photoemission were from 0.4 eV too low to 1.4 eV too high. These figures are from before hydrogen was tethered to the anions in the melt. The channel's gap, which the barrier for electrons subtracts, is unchecked, as are the density, the permittivity and the bonds.", "properties": {}}, "caveats": ["The barriers rest on the dipoles of the film's faces, which the potential and the assumed amount of hydrogen set, and the standard errors leave that out. The potential feels no long-range field, and nothing keeps a film unpolarised. So a stack's barriers are for the film's middle, between faces whose own can differ by 2 eV. An insulator that is grown on a sheet may meet it quite differently, and its screening of the sheet's gap isn't included.", "A stack has a gap if r²SCAN gives it over 0.3 eV at its one k-point. The others are averaged in, and the mean is unsound if they are the majority.", "By our own rule, a cell is partly crystallised if its cations' strongest Bragg peak is over half a perfect crystal's. Glassy ones have 0.15 to 0.4 of it, and some lie between.", "The hybrid's gaps of these glasses can miss those of real films by about 2 eV either way. Silica's is 9.9 eV against a measured 8.9 (Afanas'ev and Stesmans, 2000).", "The quick quench leaves defects in some films, such as molecules of water, or silicon with under four anions."], "this_stack": {"electron_barrier_ev": null, "hole_barrier_ev": null, "r2scan_gap_at_one_k_point_ev": 0.094}, "mean_of_all_stacks": {"electron_barrier_ev": null, "hole_barrier_ev": null, "percent_with_a_gap": 6.25}, "partly_crystallised": false, "strongest_bragg_peak_of_the_cations": 0.203, "closest_pair_across_without_hydrogen": {"atoms": "Se–O", "angstrom": 3.04}, "hydrogens_on_no_anion": 0, "oxygens_with_two_or_more_hydrogens": 2, "quench_ps": 15.0, "structure_from_learned_potential": {"lattice_angstrom": [[11.46, 0.0, 0.0], [-5.73, 9.924, 0.0], [0.0, 0.0, 27.647]], "sites_fractional": [["Mo", 0.1806, 0.6804, 0.0538], ["Se", 0.8476, 0.347, 0.9926], ["Se", 0.8462, 0.3464, 0.1128], ["Mo", 0.3472, 0.0143, 0.0535], ["Se", 0.0146, 0.6797, 0.9935], ["Se", 0.0129, 0.6815, 0.1121], ["Mo", 0.1808, 0.1809, 0.0539], ["Se", 0.8459, 0.8463, 0.9925], ["Se", 0.8473, 0.8473, 0.1126], ["Mo", 0.3464, 0.5137, 0.0539], ["Se", 0.0155, 0.1813, 0.994], ["Se", 0.0124, 0.1797, 0.1133], ["Mo", 0.5138, 0.8469, 0.0534], ["Se", 0.1805, 0.5137, 0.9938], ["Se", 0.1793, 0.5134, 0.1137], ["Mo", 0.5131, 0.347, 0.054], ["Se", 0.1814, 0.0155, 0.9932], ["Se", 0.1792, 0.0124, 0.1131], ["Mo", 0.6798, 0.6795, 0.0533], ["Se", 0.3469, 0.3475, 0.9939], ["Se", 0.3465, 0.3476, 0.1139], ["Mo", 0.8471, 0.0136, 0.0526], ["Se", 0.5129, 0.6794, 0.9938], ["Se", 0.514, 0.6807, 0.1133], ["Mo", 0.6809, 0.1803, 0.0525], ["Se", 0.3467, 0.8476, 0.994], ["Se", 0.3475, 0.8475, 0.1134], ["Mo", 0.8467, 0.5129, 0.0529], ["Se", 0.5133, 0.181, 0.9933], ["Se", 0.5149, 0.1801, 0.1131], ["Mo", 0.0138, 0.8472, 0.0524], ["Se", 0.6787, 0.5123, 0.994], ["Se", 0.6812, 0.514, 0.1135], ["Mo", 0.0136, 0.3471, 0.0533], ["Se", 0.6803, 0.0132, 0.9929], ["Se", 0.6812, 0.0141, 0.1127], ["Nb", 0.8883, 0.0275, 0.6068], ["O", 0.2661, 0.2081, 0.6139], ["P", 0.8684, 0.6664, 0.2947], ["O", 0.8676, 0.1352, 0.6607], ["P", 0.4237, 0.0621, 0.314], ["O", 0.2055, 0.1885, 0.5289], ["P", 0.5775, 0.443, 0.6675], ["O", 0.1526, 0.1112, 0.3839], ["O", 0.2116, 0.6812, 0.4985], ["O", 0.1636, 0.9453, 0.5314], ["O", 0.5614, 0.2433, 0.8045], ["O", 0.3874, 0.7214, 0.2289], ["P", 0.7222, 0.1647, 0.5532], ["P", 0.0692, 0.5196, 0.8457], ["O", 0.3158, 0.8702, 0.8332], ["O", 0.8115, 0.338, 0.3582], ["O", 0.4222, 0.0031, 0.692], ["O", 0.8424, 0.695, 0.846], ["O", 0.8782, 0.5476, 0.3182], ["O", 0.9797, 0.9882, 0.552], ["O", 0.3214, 0.4189, 0.5714], ["Nb", 0.1703, 0.4734, 0.3551], ["O", 0.5981, 0.5714, 0.6921], ["O", 0.7848, 0.3374, 0.2658], ["O", 0.4371, 0.3557, 0.8433], ["O", 0.7612, 0.8748, 0.325], ["O", 0.4008, 0.7501, 0.8898], ["O", 0.5721, 0.9007, 0.6721], ["O", 0.0137, 0.6175, 0.8469], ["O", 0.0124, 0.44, 0.7953], ["O", 0.0177, 0.4352, 0.3067], ["P", 0.6609, 0.0646, 0.4523], ["P", 0.2094, 0.2739, 0.5759], ["O", 0.0595, 0.0202, 0.4669], ["O", 0.7181, 0.4429, 0.6745], ["P", 0.8584, 0.2451, 0.3837], ["O", 0.1639, 0.7594, 0.5793], ["O", 0.7168, 0.0155, 0.2499], ["O", 0.8039, 0.4681, 0.5888], ["O", 0.5252, 0.2586, 0.41], ["P", 0.5957, 0.8725, 0.7866], ["O", 0.2052, 0.9632, 0.6207], ["O", 0.6378, 0.8038, 0.7487], ["O", 0.5611, 0.0702, 0.3183], ["O", 0.3365, 0.0661, 0.4581], ["P", 0.8793, 0.4637, 0.5407], ["P", 0.3417, 0.2521, 0.7228], ["O", 0.6439, 0.1681, 0.5937], ["O", 0.2567, 0.6006, 0.5819], ["O", 0.4584, 0.6269, 0.6224], ["O", 0.8682, 0.1249, 0.9047], ["O", 0.9742, 0.7533, 0.2614], ["P", 0.345, 0.7606, 0.8389], ["P", 0.4223, 0.2323, 0.8231], ["O", 0.7717, 0.4513, 0.828], ["O", 0.8599, 0.346, 0.6488], ["O", 0.5023, 0.7979, 0.3097], ["O", 0.33, 0.9652, 0.2784], ["O", 0.2399, 0.4336, 0.48], ["O", 0.6738, 0.1516, 0.6957], ["P", 0.5369, 0.3589, 0.4536], ["O", 0.7798, 0.2092, 0.4329], ["O", 0.2745, 0.2826, 0.2868], ["O", 0.5235, 0.6265, 0.2571], ["P", 0.8042, 0.8203, 0.3665], ["O", 0.4761, 0.592, 0.4412], ["O", 0.8407, 0.5348, 0.9144], ["O", 0.0287, 0.5174, 0.5603], ["O", 0.3832, 0.6406, 0.7127], ["O", 0.8574, 0.7303, 0.3438], ["O", 0.35, 0.1708, 0.2214], ["O", 0.7722, 0.2451, 0.8024], ["O", 0.8108, 0.121, 0.3525], ["O", 0.674, 0.9364, 0.83], ["O", 0.3408, 0.187, 0.7722], ["O", 0.5414, 0.5083, 0.334], ["P", 0.8583, 0.5853, 0.8644], ["P", 0.1878, 0.0758, 0.6448], ["O", 0.6697, 0.2426, 0.8856], ["O", 0.4927, 0.3202, 0.7054], ["O", 0.6369, 0.099, 0.5045], ["O", 0.0912, 0.862, 0.4083], ["P", 0.2472, 0.9164, 0.5718], ["O", 0.4645, 0.6485, 0.5307], ["P", 0.4255, 0.677, 0.2768], ["P", 0.3796, 0.2617, 0.2669], ["P", 0.1723, 0.643, 0.5481], ["O", 0.7983, 0.0869, 0.5607], ["P", 0.8468, 0.4801, 0.644], ["O", 0.3483, 0.104, 0.8538], ["O", 0.2645, 0.11, 0.6927], ["Nb", 0.6705, 0.9827, 0.308], ["O", 0.9682, 0.6016, 0.6579], ["P", 0.5423, 0.9957, 0.7015], ["O", 0.7124, 0.7109, 0.4855], ["O", 0.8667, 0.5326, 0.4992], ["P", 0.8739, 0.4089, 0.3062], ["O", 0.9902, 0.5427, 0.2052], ["P", 0.8236, 0.2253, 0.6829], ["O", 0.3682, 0.0394, 0.3678], ["O", 0.6881, 0.9562, 0.4432], ["O", 0.1881, 0.6094, 0.3836], ["O", 0.725, 0.604, 0.2681], ["O", 0.6764, 0.722, 0.3948], ["P", 0.6936, 0.2967, 0.837], ["O", 0.5664, 0.9768, 0.757], ["P", 0.6305, 0.6382, 0.4446], ["O", 0.5336, 0.0446, 0.4233], ["O", 0.0443, 0.4276, 0.8858], ["O", 0.3059, 0.562, 0.3007], ["O", 0.6318, 0.5025, 0.4298], ["P", 0.9187, 0.2841, 0.786], ["O", 0.4546, 0.2118, 0.3037], ["O", 0.7679, 0.8712, 0.6245], ["P", 0.3886, 0.5866, 0.5739], ["O", 0.5092, 0.4027, 0.2488], ["P", 0.4308, 0.0999, 0.4189], ["O", 0.9647, 0.1932, 0.8007], ["O", 0.0735, 0.246, 0.5892], ["O", 0.2878, 0.4273, 0.3909], ["O", 0.389, 0.9774, 0.5619], ["O", 0.0069, 0.3205, 0.3925], ["O", 0.8348, 0.3093, 0.5338], ["O", 0.5785, 0.3296, 0.4991], ["O", 0.4443, 0.7573, 0.8006], ["O", 0.2755, 0.3308, 0.7167], ["P", 0.3383, 0.4492, 0.4438], ["P", 0.0989, 0.033, 0.5191], ["Nb", 0.5353, 0.7085, 0.687], ["O", 0.9083, 0.2965, 0.7283], ["O", 0.5294, 0.4134, 0.6181], ["O", 0.2226, 0.6133, 0.8317], ["P", 0.5703, 0.5303, 0.2828], ["O", 0.3934, 0.3471, 0.4526], ["O", 0.0424, 0.0319, 0.6498], ["O", 0.9101, 0.9269, 0.3984], ["P", 0.079, 0.9823, 0.4089], ["H", 0.3458, 0.7762, 0.2347], ["H", 0.3239, 0.078, 0.2313], ["H", 0.9868, 0.62, 0.2174], ["H", 0.9066, 0.4647, 0.2151], ["H", 0.3399, 0.0165, 0.843], ["H", 0.4887, 0.8282, 0.896], ["H", 0.8246, 0.0746, 0.8757], ["H", 0.9301, 0.2154, 0.894]]}, "structure_after_r2scan": {"lattice_angstrom": [[11.46, 0.0, 0.0], [-5.73, 9.924, 0.0], [0.0, 0.0, 27.647]], "sites_fractional": [["Mo", 0.2016, 0.746, 0.054], ["Se", 0.8677, 0.4118, 0.9938], ["Se", 0.8676, 0.4123, 0.1139], ["Mo", 0.3678, 0.0793, 0.0544], ["Se", 0.0348, 0.7453, 0.9934], ["Se", 0.0347, 0.7468, 0.1138], ["Mo", 0.2016, 0.2463, 0.0544], ["Se", 0.8688, 0.9136, 0.9932], ["Se", 0.8691, 0.9136, 0.1139], ["Mo", 0.3685, 0.5795, 0.054], ["Se", 0.0358, 0.2478, 0.9942], ["Se", 0.0344, 0.246, 0.1144], ["Mo", 0.5354, 0.9132, 0.0541], ["Se", 0.2015, 0.5794, 0.9937], ["Se", 0.2024, 0.5801, 0.1141], ["Mo", 0.5346, 0.4127, 0.0546], ["Se", 0.2022, 0.0802, 0.9937], ["Se", 0.2004, 0.0785, 0.1141], ["Mo", 0.7033, 0.7464, 0.0538], ["Se", 0.3684, 0.4125, 0.994], ["Se", 0.368, 0.4131, 0.1146], ["Mo", 0.8682, 0.0799, 0.0538], ["Se", 0.5362, 0.7462, 0.994], ["Se", 0.537, 0.7465, 0.1134], ["Mo", 0.7008, 0.2453, 0.0541], ["Se", 0.3684, 0.9132, 0.9939], ["Se", 0.3683, 0.9121, 0.1144], ["Mo", 0.8682, 0.5792, 0.0538], ["Se", 0.5339, 0.2461, 0.9942], ["Se", 0.5346, 0.2457, 0.1146], ["Mo", 0.0349, 0.9128, 0.0536], ["Se", 0.7008, 0.5782, 0.9939], ["Se", 0.7024, 0.5801, 0.1144], ["Mo", 0.0352, 0.4134, 0.0543], ["Se", 0.7013, 0.0797, 0.9936], ["Se", 0.7017, 0.0793, 0.1142], ["Nb", 0.8712, 0.0069, 0.6158], ["O", 0.2466, 0.1839, 0.6141], ["P", 0.8645, 0.6518, 0.2914], ["O", 0.8539, 0.1156, 0.6713], ["P", 0.4066, 0.053, 0.314], ["O", 0.1762, 0.1729, 0.5304], ["P", 0.5687, 0.4184, 0.6658], ["O", 0.1643, 0.083, 0.3935], ["O", 0.2149, 0.6734, 0.4977], ["O", 0.1567, 0.9405, 0.5321], ["O", 0.5628, 0.209, 0.8101], ["O", 0.3978, 0.6989, 0.2163], ["P", 0.7137, 0.1481, 0.5523], ["P", 0.0612, 0.5074, 0.8416], ["O", 0.2934, 0.8461, 0.8418], ["O", 0.844, 0.3491, 0.3584], ["O", 0.4, 0.962, 0.7117], ["O", 0.8385, 0.6794, 0.8178], ["O", 0.9074, 0.5531, 0.3138], ["O", 0.9633, 0.9667, 0.5585], ["O", 0.2955, 0.3991, 0.5746], ["Nb", 0.1908, 0.4346, 0.3454], ["O", 0.5846, 0.5432, 0.6915], ["O", 0.7958, 0.3289, 0.2671], ["O", 0.4448, 0.3383, 0.8383], ["O", 0.7396, 0.8562, 0.3278], ["O", 0.41, 0.7313, 0.8845], ["O", 0.5428, 0.8655, 0.6763], ["O", 0.0098, 0.607, 0.8351], ["O", 0.0115, 0.4169, 0.7921], ["O", 0.0352, 0.4215, 0.3025], ["P", 0.6778, 0.0611, 0.4475], ["P", 0.1863, 0.2535, 0.5794], ["O", 0.0296, 0.9953, 0.4709], ["O", 0.7162, 0.433, 0.6706], ["P", 0.8731, 0.2385, 0.379], ["O", 0.1407, 0.7398, 0.5758], ["O", 0.7165, 0.0068, 0.2485], ["O", 0.8056, 0.453, 0.5861], ["O", 0.5068, 0.2416, 0.4105], ["P", 0.5911, 0.853, 0.7883], ["O", 0.1762, 0.9361, 0.6216], ["O", 0.6226, 0.7731, 0.7513], ["O", 0.5458, 0.0657, 0.3102], ["O", 0.3483, 0.0343, 0.4615], ["P", 0.8793, 0.4429, 0.5385], ["P", 0.3452, 0.2263, 0.7241], ["O", 0.6231, 0.1615, 0.585], ["O", 0.2564, 0.6007, 0.5829], ["O", 0.4457, 0.6047, 0.6243], ["O", 0.8872, 0.1083, 0.9], ["O", 0.9519, 0.7501, 0.2561], ["P", 0.3362, 0.7458, 0.8397], ["P", 0.4248, 0.208, 0.824], ["O", 0.7678, 0.4324, 0.8232], ["O", 0.8378, 0.3141, 0.6465], ["O", 0.488, 0.7917, 0.3001], ["O", 0.3014, 0.9613, 0.2806], ["O", 0.2339, 0.4223, 0.478], ["O", 0.6391, 0.1192, 0.6859], ["P", 0.5338, 0.3406, 0.4559], ["O", 0.8023, 0.2048, 0.4305], ["O", 0.2555, 0.2905, 0.3034], ["O", 0.5463, 0.6338, 0.2555], ["P", 0.7978, 0.8048, 0.365], ["O", 0.4752, 0.5767, 0.4417], ["O", 0.8422, 0.5709, 0.902], ["O", 0.0303, 0.499, 0.5566], ["O", 0.3681, 0.6002, 0.7169], ["O", 0.8449, 0.7111, 0.341], ["O", 0.2931, 0.1631, 0.2341], ["O", 0.7824, 0.2244, 0.8195], ["O", 0.8002, 0.1139, 0.3478], ["O", 0.6604, 0.8965, 0.8346], ["O", 0.3498, 0.157, 0.7713], ["O", 0.5409, 0.5187, 0.3359], ["P", 0.8563, 0.5881, 0.8495], ["P", 0.173, 0.0555, 0.6476], ["O", 0.6721, 0.2558, 0.8943], ["O", 0.4944, 0.2938, 0.7036], ["O", 0.6494, 0.0859, 0.5001], ["O", 0.0649, 0.8272, 0.42], ["P", 0.2282, 0.8982, 0.5731], ["O", 0.4559, 0.6222, 0.5323], ["P", 0.4303, 0.6691, 0.2675], ["P", 0.3487, 0.2574, 0.278], ["P", 0.1689, 0.6326, 0.5465], ["O", 0.7778, 0.0647, 0.5687], ["P", 0.8426, 0.4574, 0.6417], ["O", 0.3411, 0.0868, 0.8567], ["O", 0.2643, 0.0878, 0.6915], ["Nb", 0.6576, 0.9742, 0.3051], ["O", 0.9699, 0.57, 0.6567], ["P", 0.5292, 0.9688, 0.7072], ["O", 0.7047, 0.6848, 0.49], ["O", 0.8645, 0.5076, 0.4961], ["P", 0.8967, 0.4093, 0.3031], ["O", 0.0263, 0.5655, 0.2191], ["P", 0.7943, 0.2009, 0.6849], ["O", 0.3659, 0.0176, 0.3696], ["O", 0.6973, 0.9477, 0.4375], ["O", 0.2132, 0.5713, 0.3756], ["O", 0.714, 0.5602, 0.27], ["O", 0.6843, 0.7098, 0.3995], ["P", 0.6957, 0.2871, 0.8433], ["O", 0.6055, 0.9795, 0.7572], ["P", 0.629, 0.6203, 0.4469], ["O", 0.5562, 0.0522, 0.4174], ["O", 0.0262, 0.4198, 0.8837], ["O", 0.3149, 0.5466, 0.2896], ["O", 0.6272, 0.4832, 0.4315], ["P", 0.9045, 0.2637, 0.7851], ["O", 0.4243, 0.2017, 0.3113], ["O", 0.7524, 0.8488, 0.6331], ["P", 0.3779, 0.5689, 0.5758], ["O", 0.4756, 0.3896, 0.2553], ["P", 0.4335, 0.082, 0.4193], ["O", 0.949, 0.1663, 0.7834], ["O", 0.0525, 0.2253, 0.5958], ["O", 0.2977, 0.395, 0.3924], ["O", 0.3712, 0.9552, 0.5684], ["O", 0.0205, 0.2879, 0.3842], ["O", 0.8392, 0.2894, 0.5351], ["O", 0.5845, 0.3052, 0.4979], ["O", 0.4303, 0.7651, 0.7946], ["O", 0.2805, 0.3067, 0.7199], ["P", 0.338, 0.433, 0.4454], ["P", 0.0757, 0.0145, 0.5226], ["Nb", 0.5201, 0.6782, 0.6908], ["O", 0.8437, 0.278, 0.7331], ["O", 0.5151, 0.3869, 0.617], ["O", 0.218, 0.5965, 0.8303], ["P", 0.5668, 0.524, 0.2843], ["O", 0.3959, 0.3375, 0.4636], ["O", 0.0307, 0.0178, 0.657], ["O", 0.9147, 0.919, 0.3918], ["P", 0.0663, 0.9542, 0.4149], ["H", 0.3211, 0.7128, 0.2131], ["H", 0.279, 0.072, 0.2419], ["H", 0.0068, 0.6367, 0.2111], ["H", 0.964, 0.4882, 0.1997], ["H", 0.3252, 0.9937, 0.8495], ["H", 0.5083, 0.7859, 0.8819], ["H", 0.8361, 0.0621, 0.8717], ["H", 0.9272, 0.2028, 0.8931]]}, "definitions": "The barrier for holes is the channel's valence edge less the insulator's, and that for electrons is the insulator's conduction edge less the channel's. By our own rule, the glass's valence edge passes over one filled level for every 20 anions, which in oxides usually puts it 0.2 to 0.7 eV under the highest, and with nitrogen can put it further. Its conduction edge passes over up to as many empty levels that are spread over fewer than ten atoms.", "notes_on_the_results": {"why_null": "Most of this design's stacks have no gap, so charge can cross their interfaces and pin the line-up. The mean barriers are left null, as are those of each stack with no gap."}, "run_times": ["r²SCAN and HSE06 on the channel in our DFT code, 2 runs (3 to 12 atoms): 10 to 58 s each on 16 vCPUs (AMD EPYC).", "melt, quench and vibrations of the glass with PET-MAD, 6 runs (105 atoms): 2,076 to 3,043 s each on 4 vCPUs (AMD EPYC).", "r²SCAN relaxation of the glass in our DFT code, 6 runs (105 atoms): 503 to 1,063 s each on 16 vCPUs (AMD EPYC, Intel Xeon).", "levels of the glass in our DFT code, once with HSE06 and twice with dielectric-dependent PBE0, 6 runs (105 atoms): 266 to 417 s each on 16 vCPUs (AMD EPYC, Intel Xeon).", "melt and quench of the film with PET-MAD, 16 runs (145 atoms): 1,840 to 4,997 s each on 4 vCPUs (AMD EPYC).", "relaxation of the sheet on the film with PET-MAD and D3, 16 runs (181 atoms): 551 to 871 s each on 4 vCPUs (AMD EPYC).", "r²SCAN+rVV10 relaxation of the stack in our DFT code, 16 runs (181 atoms): 89 to 230 s each on 16 vCPUs (AMD EPYC, Intel Xeon)."]}